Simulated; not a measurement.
{"formula": "Sn3SbF9", "space_group": "Pbcm", "property": "band gap under pressure", "method": {"name": "r²SCAN, from cells of slightly less and more volume with the shape and atoms relaxed, at 0 K", "program": "dft", "known_error": "In our tests of r²SCAN on nine mostly stiff crystals without moments, the gap's dE/d ln V was on average 1.0 eV from the measured one and its dE/dP 7 meV per GPa, though a soft crystal's error per GPa can be many times that."}, "notes": ["The slopes leave out spin–orbit coupling, which can change them.", "The remaining notes are on the crystal's structure and ground state.", "The gap of a halide in r²SCAN is typically 25 to 35% too narrow, by our tests."], "values": {"gap_slope_with_pressure_meV_per_GPa": -178, "gap_slope_with_log_volume_eV": 2.87, "least_direct_gap_slope_with_log_volume_eV": 2.87, "hydrostatic_bulk_modulus_GPa": 16.1}, "structure": {"cell": {"a": 4.699, "b": 9.237, "c": 20.9}, "sites": [["Sn", "4c", 0.056, 0.25, 0], ["Sn", "8e", 0.4845, 0.5138, 0.1206], ["Sb", "4d", 0.0644, 0.7465, 0.25], ["F", "4d", 0.173, 0.4184, 0.25], ["F", "8e", 0.1979, 0.0432, 0.0519], ["F", "8e", 0.2154, 0.172, 0.1854], ["F", "8e", 0.2276, 0.6305, 0.6597], ["F", "8e", 0.3847, 0.1781, 0.5605]], "relaxed_in": "r²SCAN", "starting_structure": "a calculated one from the Materials Project"}, "ground_state": {"method": "r²SCAN", "program": "dft", "energy_above_hull_meV_per_atom": 2, "band_gap_eV": 3.9, "band_gap_with_spin_orbit_eV": 3.88, "magnetic_order": "none"}, "notes_on_the_results": {"notes": ["With 2% less and more volume (steps of 0.02 in ln V), and the shape and atoms relaxed, the pressure changes by +0.35 and −0.30 GPa, which is a bulk modulus of 16.1 GPa. Each 1% of volume changes a by 0.62%, b by 0.22% and c by 0.15%.", "The r²SCAN gap changes by −59 meV when squeezed and by +55 meV when stretched, so dE/d ln V is 2.87 eV and dE/dP is −178.5 meV per GPa.", "The gap stays direct, so the least direct gap has nearly the same slope."]}, "run_times": {"this_property": ["r²SCAN relaxation in a fixed cell, 6 runs (52 atoms, 40 k-points): from 36 s (1 step) to 5.6 min (7 steps) on 16 vCPUs, summing to 12 min.", "r²SCAN single point with band energies, 3 runs (52 atoms, 12 k-points): from 18 s (bands at 36 k-points) to 39 s (bands at 31 k-points) on 16 vCPUs, summing to 92 s.", "Together these used 3.5 vCPU-hours."]}}